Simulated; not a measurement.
{"formula": "Zr2BeP", "space_group": "P2_1/m", "property": "Bader charges", "method": {"name": "r²SCAN, with Bader's analysis of the density", "program": "our DFT code", "known_error": "In our tests on over 100 crystals, our DFT code's and VASP's mean charges of an element differed by 0.01 e in the median, and by about 0.3 e at most, in perchlorates, where our DFT code's match a calculation with all the electrons."}, "notes": ["A Bader charge is not an oxidation state: in a salt it's usually smaller, and in an alloy it also counts how the atoms share the space.", "Our own script averages the atoms' charges, and gives any maximum of the density on a bond between two like atoms of a non-metal or metalloid to those atoms.", "Electrons between the atoms, as in an electride, count as an atom's unless the density has a maximum there."], "structure": {"cell": {"a": 5.191, "b": 3.554, "c": 7.41, "beta": 110.07}, "sites": [["Zr", "2e", 0.2187, 0.25, 0.4273], ["Zr", "2e", 0.7194, 0.25, 0.9271], ["Be", "2e", 0.643, 0.25, 0.2833], ["P", "2e", 0.1519, 0.25, 0.7837]], "relaxed_in": "r²SCAN", "starting_structure": "a calculated one from the Open Quantum Materials Database"}, "values": {"mean_charges_e": {"Zr": 1.22, "Be": -0.01, "P": -2.43}, "mean_basin_volumes_Å3": {"Zr": 15.7, "Be": 9.8, "P": 23.0}}, "ground_state": {"method": "r²SCAN", "program": "our DFT code", "energy_above_hull_meV_per_atom": 0, "magnetic_order": "none"}, "run_times": {"this_property": ["Our DFT code, r²SCAN single point with Bader charges (8 atoms, 672 k-points): 12 s on 16 vCPUs (Intel Xeon)."]}}